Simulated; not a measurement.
{"formula": "Mg2Zn3Sn", "space_group": "P6_3/mmc", "property": "electric field gradients and quadrupole couplings", "method": {"name": "r²SCAN", "program": "dft", "known_error": "In our tests on 74 crystals, 83 quadrupole couplings of various elements lay typically 10% from the measured ones, and within 25% four times in five, though small ones can be far off."}, "notes": ["The gradients are for atoms at rest. Vzz is the tensor's principal value of largest size. A coupling is the size of eQVzz/h, for the isotope's tabulated quadrupole moment Q (Stone, IAEA, INDC(NDS)-0833, 2021).", "Spin–orbit coupling is left out, which can move the gradients at and beside Sn. In our tests it moved some heavy elements' by next to nothing, and Bi's in Bi₂Se₃ by over half.", "The remaining notes are on the crystal's structure and ground state.", "r²SCAN puts grey tin, the reference for Sn, about 0.1 eV per atom too far below white tin, the metal (against the real difference in Mehl et al., arXiv:2010.07168). So a metal's formation energy can be about 0.1 eV too high for each Sn atom, as our fit to measured intermetallics also finds, with a wide scatter. That changes its energy above the hull only where elemental Sn is a competing phase."], "caution": "Some of these results are doubtful; see the notes after them.", "values": {"sites": {"Mg": {"Vzz_1e21_V_per_m2": 0.52, "asymmetry": 0.0, "isotope": "25Mg", "quadrupole_coupling_size_MHz": 2.51, "highest_NQR_line_MHz": 0.753}, "Zn": {"Vzz_1e21_V_per_m2": 7.6, "asymmetry": 0.21, "Vzz_axis": "along c", "isotope": "67Zn", "quadrupole_coupling_size_MHz": 22.4, "highest_NQR_line_MHz": 6.67}, "Sn": {"Vzz_1e21_V_per_m2": 18.3, "asymmetry": 0.0}}}, "structure": {"cell": {"a": 5.006, "c": 10.681}, "sites": [["Mg", "4f", "1/3", "2/3", 0.1017], ["Zn", "6h", 0.8319, 0.6638, 0.25], ["Sn", "2a", 0, 0, 0]], "relaxed_in": "r²SCAN", "starting_structure": "a calculated one from the Alexandria database"}, "ground_state": {"method": "r²SCAN", "program": "dft", "energy_above_hull_meV_per_atom": 82, "magnetic_order": "none"}, "notes_on_the_results": {"notes": ["At Zn, a coarser mesh of k-points changes the gradient by 6%.", "At Mg and Sn, a coarser mesh of k-points may change the gradient by up to a quarter, or by 0.04 × 10²¹ V/m² where it is small.", "The remaining notes are on the crystal's structure and ground state.", "The crystal's relaxation moved far from the starting structure."]}, "run_times": {"this_property": ["r²SCAN single point with electric field gradients (12 atoms, 1,014 k-points): 6 s on 16 vCPUs (AMD EPYC).", "r²SCAN single point with electric field gradients (12 atoms, 500 k-points): 16 s on 4 vCPUs (Intel Xeon).", "Together these used 2.7 vCPU-minutes."]}}